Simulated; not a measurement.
{"formula": "YZr11", "space_group": "P6/mmm", "property": "electric field gradients and quadrupole couplings", "method": {"name": "r²SCAN", "program": "dft", "known_error": "In our tests on 74 crystals, 83 quadrupole couplings of various elements lay typically 10% from the measured ones, and within 25% four times in five, though small ones can be far off."}, "notes": ["The gradients are for atoms at rest. Vzz is the tensor's principal value of largest size. A coupling is the size of eQVzz/h, for the isotope's tabulated quadrupole moment Q (Stone, IAEA, INDC(NDS)-0833, 2021). A site's number counts its element's sites in the structure's order."], "caution": "Some of these results are doubtful; see the notes after them.", "values": {"sites": {"Y": {"Vzz_1e21_V_per_m2": 8.51, "asymmetry": 0.0}, "Zr1": {"Vzz_1e21_V_per_m2": -1.94, "asymmetry": 0.0, "Vzz_axis": "along c (towards a neighbouring Zr)", "isotope": "91Zr", "quadrupole_coupling_size_MHz": 8.24, "highest_NQR_line_MHz": 2.47}, "Zr2": {"Vzz_1e21_V_per_m2": 10.3, "asymmetry": 0.28, "Vzz_axis": "at right angles to c (towards a neighbouring Zr)", "isotope": "91Zr", "quadrupole_coupling_size_MHz": 43.7, "highest_NQR_line_MHz": 12.9}, "Zr3": {"Vzz_1e21_V_per_m2": -3.15, "asymmetry": 0.45, "Vzz_axis": "along c (towards a neighbouring Zr)", "isotope": "91Zr", "quadrupole_coupling_size_MHz": 13.4, "highest_NQR_line_MHz": 3.88}}}, "structure": {"cell": {"a": 10.228, "c": 3.188}, "sites": [["Y", "1a", 0, 0, 0], ["Zr", "2c", "1/3", "2/3", 0], ["Zr", "3f", 0.5, 0, 0], ["Zr", "6m", 0.176, 0.352, 0.5]], "relaxed_in": "r²SCAN", "starting_structure": "a calculated one from the Alexandria database"}, "ground_state": {"method": "r²SCAN", "program": "dft", "energy_above_hull_meV_per_atom": 66, "magnetic_order": "none"}, "notes_on_the_results": {"notes": ["At Y, a coarser mesh of k-points may change the gradient by up to a quarter, or by 0.04 × 10²¹ V/m² where it is small."]}, "run_times": {"this_property": ["r²SCAN single point with electric field gradients (12 atoms, 980 k-points): 12 s on 16 vCPUs (AMD EPYC).", "r²SCAN single point with electric field gradients (12 atoms, 400 k-points): 22 s on 4 vCPUs (AMD EPYC).", "Together these used 4.7 vCPU-minutes."]}}